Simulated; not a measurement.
{"formula": "Ba2Ni2Cu", "space_group": "Immm", "property": "plasma frequency and Fermi velocity", "method": {"name": "r²SCAN", "program": "The DFT code and BoltzTraP2 26.3.1", "known_error": "In our tests on 28 metals, its plasma frequencies missed the measured ones by 13% in the median and were mostly too high, most of all in the magnets Fe and FeSn, at 1.7 and 2.6 times the measured."}, "notes": ["BoltzTraP2 interpolated the bands from 298 irreducible k-points. The sums over the Fermi surface are at 300 K, without spin–orbit coupling. The plasma frequency is Drude's, unscreened. All electrons are taken to have one mean free path λ, which isn't calculated. Correlations that make electrons heavier are left out."], "caution": "The crystal's structure or ground state is in some doubt; see the notes after the results.", "values": {"plasma_frequency_eV": 3.0, "rms_fermi_velocity_1e5_m_per_s": 4.37, "resistivity_times_mean_free_path_1e-16_ohm_m2": 25.5, "lowest_plasma_frequency_eV": 1.76, "highest_plasma_frequency_eV": 3.57, "resistivity_times_mean_free_path_along_best_axis_1e-16_ohm_m2": 19.6, "resistivity_times_mean_free_path_along_worst_axis_1e-16_ohm_m2": 57.3}, "structure": {"cell": {"a": 4.381, "b": 5.651, "c": 9.513}, "sites": [["Ba", "4i", 0, 0, 0.3135], ["Ni", "4g", 0, 0.2053, 0], ["Cu", "2b", 0, 0.5, 0.5]], "relaxed_in": "r²SCAN", "starting_structure": "a guess, made by putting other elements into a known structure and scaling its cell"}, "ground_state": {"method": "r²SCAN", "program": "dft", "energy_above_hull_meV_per_atom": 114, "magnetic_order": "none"}, "notes_on_the_results": {"notes": ["The plasma frequency is 3.57 eV along b, 3.34 along a and 1.76 along c, with a root mean square of 3.00. On their own k-mesh, these sums have 0.42 states per eV and atom at the Fermi level.", "The resistivity times λ is 19.6 × 10⁻¹⁶ Ω m² along b, 20.4 along a and 57.3 along c, with a harmonic mean of 25.5.", "The remaining notes are on the crystal's structure and ground state.", "Another structure of this formula, one from Alexandria in space group R-3m, lies 110 meV per atom below the crystal."]}, "run_times": {"this_property": ["r²SCAN single point with band energies, 3 runs (5 atoms, 432 k-points): from 20 s (bands at 320 k-points) to 27 s (bands at 136 k-points) on 4 vCPUs, summing to 71 s.", "BoltzTraP2, band interpolation and Boltzmann transport, 2 runs (5 atoms, 3 bands): 4 s (136 irreducible k-points) and 6 s (298 irreducible k-points) on 4 vCPUs (AMD EPYC).", "Together these used 5.4 vCPU-minutes."]}}